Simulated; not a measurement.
{"formula": "SrMgRu2O8", "space_group": "P-3m1", "property": "band gap", "method": {"name": "HSE06, without phonons or spin–orbit coupling", "program": "dft", "known_error": "In our one test on a magnet of a 4d or 5d metal HSE06's gap was about 2 eV wider than the measured one, and in 44 magnetic insulators of 3d metals it missed by 0.7 eV on average."}, "notes": ["Whether the gap is direct is judged in the zone of the magnetic cell, which is twice as large as the crystal's primitive cell and folds its bands.", "An atomic sphere holds only a third to three quarters of a 4d or 5d ion's spin.", "The remaining notes are on the crystal's structure and ground state.", "r²SCAN can choose the wrong magnetic order, or give one to a crystal that really has none."], "caution": "The crystal's structure or ground state is in some doubt; see the notes after the results.", "values": {"band_gap_eV": 2.42, "gap_type": "indirect", "least_direct_gap_eV": 2.53, "sizes_of_the_largest_moments_within_atomic_spheres_μB": {"Ru": 0.81, "O": 0.27}}, "structure": {"cell": {"a": 5.657, "c": 6.851}, "sites": [["Sr", "1a", 0, 0, 0], ["Mg", "1b", 0, 0, 0.5], ["Ru", "2d", "1/3", "2/3", 0.2375], ["O", "2d", "1/3", "2/3", 0.9815], ["O", "6i", 0.1587, 0.8413, 0.3034]], "relaxed_in": "r²SCAN", "starting_structure": "a calculated one from the Alexandria database"}, "ground_state": {"method": "r²SCAN", "program": "dft", "energy_above_hull_meV_per_atom": 129, "band_gap_eV": 1.12, "magnetic_order": "antiferromagnetic"}, "notes_on_the_results": {"notes": ["The remaining notes are on the crystal's structure and ground state.", "The ground state leaves out spin–orbit coupling, which is strong on Ru, and can change or remove the moments, and with them the order and any gap."]}, "run_times": {"this_property": ["HSE06 single point with band energies (24 atoms, 30 k-points, bands at 7 k-points, spin-polarised): 94 s on 16 vCPUs (AMD EPYC)."]}}